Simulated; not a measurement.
{"film": "phosphosilicate glass with one P to eight Si", "guest": "Ru", "charge": "0", "method": "Plane-wave PAW DFT in our DFT code, at Γ, in fixed periodic cells with one added atom of the guest. Many starts were proposed by a learned potential, and r²SCAN found every structure here, with a cutoff of 330 eV, coarse grids and a held total spin. Energies are single points at those structures, with a free spin and the program's search for lower electronic states, in r²SCAN, r²SCAN+rVV10 and PBEsol at 570 eV, and in HSE06 and DD-PBE0 at 510 eV. (The cutoffs are smooth, and the program's warnings quote their upper ends, 10% higher.) Another method may prefer another site, spin or path than r²SCAN's. DD-PBE0 is PBE0 with 1/ε∞ of exact exchange, here 0.46. A full shell with a wide gap was tested for a magnetic state only in r²SCAN. There is no spin–orbit coupling, and no thermal or zero-point term. A cell's highest filled and lowest empty Kohn–Sham levels are given where they lie at the guest, shifted for its images, which can put them outside the gap.", "cells": "The film is modelled by 5 periodic cells, with no surface, which were chosen from 12 for a low energy and a wide gap. Each was built from chosen groups, with no dangling bond, by Wooten, Winer and Weaire's bond switching on our own rough springs, at a chosen 2.2 g/cm³, so its chemistry is assumed, and a deposited film has more defects. The learned potential PET-MAD-S 1.6 then relaxed each, with or without a brief anneal, and kept whichever of 50 or more local disturbances lowered it, and r²SCAN+rVV10 relaxed it to zero stress. This record uses 3 of them.", "check_against_measurements": "This film and charge haven't been checked. In the method's main check, which it missed, singly charged ions' barriers in SiO₂ and As₂Se₃ were about a quarter too low. Six looser comparisons were from 56% too low to 31% too high, and four disputed or doubtful measurements were missed by factors of 2 to 9.", "known_errors": "Cells' barriers scatter by a median 21% of their mean. A missed chain leaves a barrier too high, and a missed site too low. Searched twice as hard from another seed, 11 barriers under 2.8 eV moved by a mean of 7% (37% at worst). Higher ones are usually too high: 11 moved by a mean of 12% (39% at worst), mostly downwards. The RPA, at r²SCAN's structures, differed from 113 full shells' barriers by a mean of 4%, and VASP's r²SCAN from 14 barriers by 1%. In cells four times as large, 9 barriers at charge +1 moved by a mean of 1.4%, and 3 other saddles weren't found again. Real films have rarer and deeper traps, and other defects, than a few small cells do.", "film_alone": {"atoms_in_a_cell": {"Si": 32, "P": 4, "O": 74}, "density_g_per_cm3": 2.31, "r²SCAN_permittivity_at_Γ_as_a_median_of_three_cells": {"static": 4.0, "optical": 2.19}, "gap_at_Γ_eV": {"r²SCAN": 6.0, "r²SCAN+rVV10": 5.88, "PBEsol": 5.3, "HSE06": 7.1, "DD-PBE0": 10.04}}, "definitions": "A cell's barrier is the highest top on the lowest chain of hops found that takes the guest from its lowest site to a site at least 10 Å away, and counts from the lowest site. The search, in r²SCAN, pulled the guest from the low sites in many directions, ran elastic bands between some of them, converged the saddles that mattered, and relaxed to both sides of each. The other methods were run only at the first site and r²SCAN's one or two highest tops, so they can miss their own highest. It's that atom's own barrier, with no field and no other defect. The charge is the whole cell's, and the barrier has no correction for its images. The film's strain energy is that of its atoms as they stand, with the guest taken away, over the untouched film. Its lasting change compares the last site with the first, each emptied and relaxed. Two of the film's atoms count as bonded up to 0.33 Å over their covalent radii's sum, unless both are Si, Ge, B or P and they share two or more N, O or C neighbours. A bond is listed as broken or made only if their distance also changes by over 0.5 Å, and a metal's contacts with metals, Si or Ge aren't listed.", "this_charge's_mean_energy_over_the_stablest_at_mid-gap_eV": {"r²SCAN": 0.0, "HSE06": 0.4}, "mean_barrier_eV": {"r²SCAN": 1.98, "r²SCAN+rVV10": 1.97, "PBEsol": 2.2, "HSE06": 1.91, "DD-PBE0": 1.82}, "methods_spread_percent_of_r²SCAN's": 19, "methods_agree_on_the_cells'_order": false, "rates": {"about": "log₁₀ of the rate a second of such a move, from each method's mean barrier, with an assumed prefactor of 10¹³ a second, no field, and the film and the charge unchanged. An error of 0.2 eV is 1.5 powers of ten at 400 °C.", "100 °C": {"r²SCAN": -13.7, "r²SCAN+rVV10": -13.6, "PBEsol": -16.7, "HSE06": -12.8, "DD-PBE0": -11.6, "r²SCAN's_slowest_and_fastest_cells": [-17.4, -9.0]}, "400 °C": {"r²SCAN": -1.8, "r²SCAN+rVV10": -1.7, "PBEsol": -3.5, "HSE06": -1.3, "DD-PBE0": -0.6, "r²SCAN's_slowest_and_fastest_cells": [-3.8, 0.8]}}, "by_cell": {"cell 1": {"search": "188 pulls and 6 bands met 127 sites and 17 converged saddles, in 6,718 force calls, of which the last 3,813 gained little or nothing.", "barrier_eV": {"r²SCAN": 2.25, "r²SCAN+rVV10": 2.3, "PBEsol": 2.4, "HSE06": 2.05, "DD-PBE0": 1.97}, "r²SCAN": {"lowest_site": {"film's_bonds_changed": {"broken": {"P–O": 1}}, "neighbours_Å": "O 1.91, P 2.21, O 2.25, O 2.28", "guest's_Bader_charge_e": 0.86, "cell's_moment_μB": 2.0, "guest's_Hirshfeld_moment_μB": 1.77, "highest_filled_level": {"over_the_film's_valence_edge_eV": 2.13, "share_on_the_guest": 0.68}, "lowest_empty_level": {"over_the_film's_valence_edge_eV": 3.35, "share_on_the_guest": 0.82}, "film's_strain_energy_eV": 5.85, "atoms_within_3.6_Å_of_the_guest_xyz": "O -0.03 -1.81 -0.63; P 2.12 0.26 -0.56; O -0.89 2.05 0.25; O -2.22 -0.09 0.49; Si -2.16 1.43 1.10; O 2.90 -1.00 0.18; O 2.28 -0.24 -2.07; O -1.03 -1.40 2.75; O 2.87 1.51 -0.31; Si -0.07 -3.30 -0.09; Si -0.09 3.29 -0.52; O -1.75 1.24 2.63; O 0.38 2.80 -1.98; O 1.31 2.03 2.50; Si -3.40 -0.76 -0.42"}, "highest_top": {"distance_from_the_lowest_site_Å": 8.2, "film's_bonds_changed_since_then": {"made": {"P–O": 1}}, "neighbours_Å": "O 2.23, O 2.53, O 2.69", "guest's_Bader_charge_e": 0.2, "cell's_moment_μB": 2.0, "guest's_Hirshfeld_moment_μB": 1.95, "highest_filled_level": {"over_the_film's_valence_edge_eV": 3.48, "share_on_the_guest": 0.89}, "lowest_empty_level": {"over_the_film's_valence_edge_eV": 4.61, "share_on_the_guest": 0.48}, "film's_strain_energy_eV": 0.76, "atoms_within_3.6_Å_of_the_guest_xyz": "O 0.23 -0.77 -2.08; O 0.72 2.42 -0.13; Si 1.80 -0.32 -1.81; Si -1.40 -0.99 -2.00; O 2.32 -1.25 -0.56; O -2.35 0.34 -1.65; O 2.29 1.25 -1.80; O -1.92 -2.34 -1.31; Si -0.12 3.18 1.02; O -1.65 2.84 0.69; O 0.34 2.50 2.41; Si 2.02 2.66 -1.08"}, "hops": [{"top_eV": 1.1, "neighbours_at_the_top_Å": "O 1.92, P 2.19, O 2.72", "next_site_eV": 0.59, "neighbours_there_Å": "O 1.93, P 2.19, O 2.25", "guest_moves_Å": 2.7, "film's_largest_move_Å": 1.7, "lesser_sites_passed": 1}, {"top_eV": 2.18, "neighbours_at_the_top_Å": "O 2.29, O 2.37, O 2.43", "next_site_eV": 1.07, "neighbours_there_Å": "O 2.02, Si 2.28, O 2.33", "guest_moves_Å": 2.7, "film's_largest_move_Å": 1.4}, {"top_eV": 2.23, "neighbours_at_the_top_Å": "O 2.30, O 2.49, O 2.53", "next_site_eV": 2.07, "neighbours_there_Å": "O 2.30, O 2.32, Si 2.35, O 2.63", "guest_moves_Å": 3.8, "film's_largest_move_Å": 1.1, "lesser_sites_passed": 2}, {"top_eV": 2.25, "neighbours_at_the_top_Å": "O 2.23, O 2.53, O 2.69", "next_site_eV": 1.5, "neighbours_there_Å": "O 2.21, O 2.21, Si 2.27, O 2.35", "guest_moves_Å": 2.8, "film's_largest_move_Å": 0.7, "lesser_sites_passed": 2}, {"top_eV": 1.88, "top_is": "the highest point of a pull or a band, as no saddle converged", "neighbours_at_the_top_Å": "O 2.34, O 2.37, Si 2.44, O 2.71", "next_site_eV": 1.84, "neighbours_there_Å": "O 2.33, O 2.35, Si 2.49, O 2.69", "guest_moves_Å": 2.1, "film's_largest_move_Å": 0.4}], "film's_bonds_changed_at_the_end": {"made": {"P–O": 1}}, "lasting_change_in_the_film_eV": 0.0}}, "cell 2": {"search": "333 pulls and 15 bands met 162 sites and 31 converged saddles, in 12,171 force calls, of which the last 3,948 gained little or nothing.", "barrier_eV": {"r²SCAN": 1.63, "r²SCAN+rVV10": 1.6, "PBEsol": 1.82, "HSE06": 1.56, "DD-PBE0": 1.4}, "r²SCAN": {"lowest_site": {"film's_bonds_changed": {"broken": {"P–O": 1}}, "neighbours_Å": "O 1.93, P 2.11, O 2.39", "guest's_Bader_charge_e": 0.72, "cell's_moment_μB": 2.0, "guest's_Hirshfeld_moment_μB": 1.79, "highest_filled_level": {"over_the_film's_valence_edge_eV": 2.64, "share_on_the_guest": 0.73}, "lowest_empty_level": {"over_the_film's_valence_edge_eV": 3.91, "share_on_the_guest": 0.84}, "film's_strain_energy_eV": 5.27, "atoms_within_3.6_Å_of_the_guest_xyz": "O -0.08 1.25 1.47; P -1.63 0.43 -1.27; O -1.27 -0.97 -1.76; O 1.14 -1.47 1.50; Si -0.65 2.73 1.29; Si 0.91 -2.91 0.70; O -3.09 0.52 -0.67; O 0.83 1.06 -2.96; O 1.71 -2.75 -0.70; O -1.68 1.54 -2.41; O -0.61 -3.38 0.33; Si 2.04 -0.88 2.75"}, "highest_top": {"distance_from_the_lowest_site_Å": 8.8, "film's_bonds_changed_since_then": {"made": {"P–O": 1}}, "neighbours_Å": "O 2.11, O 2.43, O 2.61", "guest's_Bader_charge_e": 0.2, "cell's_moment_μB": 2.0, "guest's_Hirshfeld_moment_μB": 1.98, "highest_filled_level": {"over_the_film's_valence_edge_eV": 4.23, "share_on_the_guest": 0.89}, "film's_strain_energy_eV": 0.57, "atoms_within_3.6_Å_of_the_guest_xyz": "O -0.91 -0.31 1.88; O 0.66 -0.52 -2.28; O -1.29 2.20 -0.56; O 1.20 2.10 -1.26; Si 0.24 0.20 2.99; Si -2.52 0.01 1.88; O 2.91 0.21 -1.50; Si -0.12 3.03 -1.34; Si 2.73 1.74 -0.91; Si -0.68 -0.64 -3.26; O -1.77 -1.56 -2.51; Si -1.99 2.75 0.80; P 2.20 -0.49 -2.72; O -2.68 1.60 1.69; O 1.34 -0.97 3.14; O -3.41 -0.82 0.80"}, "hops": [{"top_eV": 1.39, "neighbours_at_the_top_Å": "P 2.17, O 2.27, O 2.60, O 2.61", "next_site_eV": 0.05, "neighbours_there_Å": "O 2.04, O 2.10, Si 2.26, O 2.71", "guest_moves_Å": 4.6, "film's_largest_move_Å": 1.3, "lesser_sites_passed": 2}, {"top_eV": 1.3, "top_is": "the highest point of a pull or a band, as no saddle converged", "neighbours_at_the_top_Å": "O 2.09, O 2.31, Si 2.42, O 2.58", "next_site_eV": 0.88, "neighbours_there_Å": "O 2.10, O 2.11, Si 2.43", "guest_moves_Å": 1.5, "film's_largest_move_Å": 1.1, "lesser_sites_passed": 3}, {"top_eV": 1.32, "neighbours_at_the_top_Å": "O 2.03, O 2.24", "next_site_eV": 0.9, "neighbours_there_Å": "O 1.99, P 2.19, O 2.49, O 2.61", "guest_moves_Å": 1.2, "film's_largest_move_Å": 0.7, "lesser_sites_passed": 1}, {"top_eV": 1.31, "top_is": "the highest point of a pull or a band, as no saddle converged", "neighbours_at_the_top_Å": "Si 2.24, O 2.31, O 2.51, O 2.52", "next_site_eV": 0.12, "neighbours_there_Å": "O 1.95, Si 2.26, O 2.32, O 2.64", "guest_moves_Å": 3.7, "film's_largest_move_Å": 1.1, "lesser_sites_passed": 2}, {"top_eV": 1.63, "neighbours_at_the_top_Å": "O 2.11, O 2.43, O 2.61", "next_site_eV": 0.55, "neighbours_there_Å": "O 1.93, Si 2.26, O 2.50", "guest_moves_Å": 1.5, "film's_largest_move_Å": 2.0, "lesser_sites_passed": 1}, {"top_eV": 1.46, "neighbours_at_the_top_Å": "Si 2.35, O 2.35, O 2.46, O 2.48", "next_site_eV": 1.38, "neighbours_there_Å": "O 2.20, Si 2.46, O 2.53, O 2.58", "guest_moves_Å": 1.8, "film's_largest_move_Å": 1.4}], "film's_bonds_changed_at_the_end": {"made": {"P–O": 1}}, "lasting_change_in_the_film_eV": 0.0}}, "cell 3": {"search": "211 pulls and 5 bands met 120 sites and 20 converged saddles, in 6,806 force calls, of which the last 3,790 gained little or nothing.", "barrier_eV": {"r²SCAN": 2.05, "r²SCAN+rVV10": 2.02, "PBEsol": 2.38, "HSE06": 2.13, "DD-PBE0": 2.08}, "r²SCAN": {"lowest_site": {"film's_bonds_changed": {"broken": {"Si–O": 1}}, "neighbours_Å": "O 1.98, O 2.08, Si 2.23, O 2.72", "guest's_Bader_charge_e": 0.28, "cell's_moment_μB": 2.0, "guest's_Hirshfeld_moment_μB": 1.83, "highest_filled_level": {"over_the_film's_valence_edge_eV": 2.87, "share_on_the_guest": 0.74}, "lowest_empty_level": {"over_the_film's_valence_edge_eV": 4.2, "share_on_the_guest": 0.82}, "film's_strain_energy_eV": 4.91, "atoms_within_3.6_Å_of_the_guest_xyz": "O 1.17 1.52 0.48; O -1.09 -1.76 -0.28; Si 0.84 -0.58 -1.99; O -1.18 1.08 2.20; O -2.16 0.80 -1.96; O -1.99 2.43 0.04; P 2.70 1.58 0.43; O 1.69 -1.99 -1.80; O 3.18 0.17 -0.15; O -0.43 -0.96 -3.01; Si -2.42 1.86 1.50; O 1.74 0.40 -2.93; P -1.63 -3.12 -0.46; Si -2.20 2.37 -1.57; Si -1.92 -0.39 -3.02"}, "highest_top": {"distance_from_the_lowest_site_Å": 1.7, "film's_bonds_changed_since_then": {"made": {"Si–O": 1}}, "neighbours_Å": "O 2.11, O 2.40, O 2.62", "guest's_Bader_charge_e": 0.15, "cell's_moment_μB": 2.0, "guest's_Hirshfeld_moment_μB": 1.96, "highest_filled_level": {"over_the_film's_valence_edge_eV": 5.0, "share_on_the_guest": 0.87}, "film's_strain_energy_eV": 0.21, "atoms_within_3.6_Å_of_the_guest_xyz": "O -0.11 -1.04 -1.83; O -0.62 2.03 1.12; O 1.16 0.56 2.28; P -0.83 -2.33 -1.83; O 1.61 1.61 -2.13; Si 0.25 1.90 2.46; Si -1.79 2.79 0.31; O -0.32 -3.27 -0.72; O -3.04 1.80 0.20"}, "hops": [{"top_eV": 1.92, "neighbours_at_the_top_Å": "O 2.05, O 2.16, O 2.61", "next_site_eV": 1.61, "neighbours_there_Å": "O 2.07, O 2.15, Si 2.40", "guest_moves_Å": 1.6, "film's_largest_move_Å": 1.9}, {"top_eV": 2.05, "neighbours_at_the_top_Å": "O 2.11, O 2.40, O 2.62", "next_site_eV": 0.85, "neighbours_there_Å": "O 2.22, O 2.23, Si 2.28", "guest_moves_Å": 2.7, "film's_largest_move_Å": 1.0, "lesser_sites_passed": 1}, {"top_eV": 1.81, "top_is": "a site with next to no barrier beside it", "neighbours_at_the_top_Å": "O 2.12, O 2.22, Si 3.17", "next_site_eV": 1.48, "neighbours_there_Å": "O 2.13, O 2.26, Si 2.34, O 2.41, O 2.70", "guest_moves_Å": 3.5, "film's_largest_move_Å": 1.0, "lesser_sites_passed": 1}, {"top_eV": 1.88, "neighbours_at_the_top_Å": "O 2.12, P 2.26, O 2.36", "next_site_eV": 0.75, "neighbours_there_Å": "O 2.04, O 2.15, Si 2.25", "guest_moves_Å": 4.7, "film's_largest_move_Å": 1.0, "lesser_sites_passed": 3}, {"top_eV": 1.05, "top_is": "the highest point of a pull or a band, as no saddle converged", "neighbours_at_the_top_Å": "O 2.02, Si 2.25, O 2.32, O 2.60", "next_site_eV": 0.66, "neighbours_there_Å": "O 1.96, Si 2.23, O 2.41, O 2.48", "guest_moves_Å": 0.5, "film's_largest_move_Å": 0.9}, {"top_eV": 1.81, "neighbours_at_the_top_Å": "O 1.93, Si 2.26, O 2.60, O 2.69", "next_site_eV": 1.77, "neighbours_there_Å": "O 1.94, Si 2.25, O 2.37", "guest_moves_Å": 1.8, "film's_largest_move_Å": 1.5}], "film's_bonds_changed_at_the_end": {"broken": {"Si–O": 1}, "made": {"Si–O": 1}}, "lasting_change_in_the_film_eV": 0.0}}}, "run_times": ["further relaxations at one charge, in r²SCAN at the searches' cutoff, in our DFT code, 3 runs (111 atoms): 170 to 233 s each on one H200.", "a stretch of the search for hops, in r²SCAN at the searches' cutoff, in our DFT code, 4 runs (111 atoms): 73 to 4,234 s each on one H200.", "single points in r²SCAN, with the search for lower states, in our DFT code, 9 runs (110 to 111 atoms): 209 to 1,158 s each on 8 vCPUs (AMD EPYC, Intel Xeon).", "single points in r²SCAN, then r²SCAN+rVV10, then PBEsol, with the search for lower states, in our DFT code, 9 runs (111 atoms): 195 to 596 s each on 8 vCPUs (AMD EPYC, Intel Xeon).", "single points in HSE06, then DD-PBE0, with the search for lower states, in our DFT code, 9 runs (111 atoms): 39 to 62 s each on one H200.", "relaxations of the film with the guest taken out, in r²SCAN at the searches' cutoff, in our DFT code, 3 runs (110 atoms): 233 to 453 s each on 4 vCPUs (AMD EPYC, Intel Xeon).", "bands that could complete a lower chain, in r²SCAN at the searches' cutoff, in our DFT code (111 atoms): 136 s on one H100."]}